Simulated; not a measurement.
{"formula": "RbK3Te2", "space_group": "P-4m2", "property": "effective masses", "method": {"name": "r²SCAN+rVV10 without spin–orbit coupling or phonons, as the bare bands' conductivity masses, averaged over each edge's carriers at 300 K", "program": "The DFT code and BoltzTraP2 26.3.1", "known_error": "We have no test on bands as narrow as its holes', whose masses depend strongly on the functional, and whose real carriers often hop as small polarons, while in our tests the electrons' masses of 12 semiconductors were 8% off HSE06's."}, "notes": ["A carrier's mass is the harmonic mean over directions.", "The distance to the next band is the least at one k-point, among the states within 0.1 eV of the edge.", "A density-of-states mass gives the effective density of states at 300 K, and can lie under the conductivity mass where a band isn't parabolic.", "Spin–orbit coupling on its heavy atoms can change the masses markedly.", "The remaining notes are on the crystal's structure and ground state.", "The gap in r²SCAN+rVV10 is typically 20 to 30% too narrow, by our tests.", "With spin–orbit coupling a gap in r²SCAN+rVV10 is usually too narrow, so it needn't be nearer the real one than the gap without."], "structure": {"cell": {"a": 5.809, "c": 8.216}, "sites": [["Rb", "1a", 0, 0, 0], ["K", "1b", 0.5, 0.5, 0], ["K", "1c", 0.5, 0.5, 0.5], ["K", "1d", 0, 0, 0.5], ["Te", "2g", 0, 0.5, 0.2569]], "relaxed_in": "r²SCAN+rVV10", "starting_structure": "a calculated one from the Open Quantum Materials Database"}, "values": {"electron_mass_mₑ": 0.32, "electron_density_of_states_mass_mₑ": 0.31, "effective_density_of_conduction_states_at_300_K_per_cm3": 4.4e+18, "conduction_bottom_at": "Γ", "distance_to_the_next_conduction_band_eV": 0.68, "hole_mass_mₑ": 21, "hole_masses_by_direction_mₑ": {"in the ab plane": 27, "along c": 14}, "hole_density_of_states_mass_mₑ": 13, "effective_density_of_valence_states_at_300_K_per_cm3": 1.2e+21, "valence_top_at": "M", "distance_to_the_next_valence_band_eV": 0.0}, "ground_state": {"method": "r²SCAN+rVV10", "program": "dft", "energy_above_hull_meV_per_atom": 19, "magnetic_order": "none"}, "run_times": {"this_property": ["r²SCAN+rVV10 single point with band energies, 2 runs (6 atoms, 36 k-points): 8 s (bands at 17 k-points) and 11 s (bands at 30 k-points) on 4 vCPUs (AMD EPYC).", "r²SCAN+rVV10 single point with band energies, 4 runs (6 atoms, 36 k-points): from 7 s (bands at 186 k-points) to 15 s (bands at 320 k-points) on 16 vCPUs (AMD EPYC), summing to 43 s.", "BoltzTraP2, band interpolation and Boltzmann transport (6 atoms, 6 bands, 407 irreducible k-points): 14 s on 4 vCPUs (Intel Xeon).", "Together these used 14 vCPU-minutes."]}}